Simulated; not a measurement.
{"formula": "La2CdPtO6", "space_group": "P2_1/c", "property": "band gap", "method": {"name": "HSE06, without phonons or spin–orbit coupling, but for the values that name the coupling", "program": "dft", "known_error": "We have no test on such crystals, and in our tests on nine compounds of Pd, Pt or Ir without moments, none an oxide, fluoride or chloride, HSE06 missed the measured gap by 0.3 eV on average, either way."}, "notes": ["If this gap lies between the filled and the empty d levels of Pt, excitations within that shell can absorb light far below it.", "The change that spin–orbit coupling makes to the gap is from HSE06 made self-consistent with it.", "Coordinates of k are in the reciprocal axes of the conventional cell."], "structure": {"cell": {"a": 5.648, "b": 5.981, "c": 9.864, "beta": 124.74}, "sites": [["La", "4e", 0.2674, 0.0631, 0.7488], ["Cd", "2a", 0, 0, 0], ["Pt", "2d", 0.5, 0, 0.5], ["O", "4e", 0.1534, 0.0438, 0.2649], ["O", "4e", 0.258, 0.6833, 0.0522], ["O", "4e", 0.3868, 0.2144, 0.0626]], "relaxed_in": "r²SCAN", "starting_structure": "a calculated one from the Alexandria database"}, "values": {"band_gap_eV": 3.27, "gap_type": "direct", "valence_top_at": "zone-boundary point k = (0.5, 0.5, −0.5)", "conduction_bottom_at": "zone-boundary point k = (0.5, 0.5, −0.5)", "least_direct_gap_eV": 3.27, "band_gap_with_spin_orbit_eV": 3.18, "least_direct_gap_with_spin_orbit_eV": 3.18}, "ground_state": {"method": "r²SCAN", "program": "dft", "energy_above_hull_meV_per_atom": 0, "band_gap_eV": 2.08, "band_gap_with_spin_orbit_eV": 1.96, "magnetic_order": "none"}, "run_times": {"this_property": ["HSE06 single point with band energies, 2 runs (20 atoms): 19 s (18 k-points, bands at 1 k-point) and 37 s (36 k-points, bands at 6 k-points) on 16 vCPUs (Intel Xeon).", "HSE06+SOC single point with band energies (20 atoms, 18 k-points, bands at 1 k-point): 1.7 min on 32 vCPUs (Intel Xeon).", "Together these used 70 vCPU-minutes."]}}